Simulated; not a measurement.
{"formula": "CsRbSiTe2Se", "space_group": "C2/m", "property": "refractive index and optical absorption", "method": {"name": "r²SCAN+rVV10 by independent particles, moved to HSE06's gap, without excitons, local fields, phonons or spin–orbit coupling", "program": "dft", "known_error": "In our tests on 54 crystals with direct gaps over 1.2 eV, it missed the refractive index measured below the gap by 3% on average, while Abbe numbers were about a quarter too high, and absorption near the edge was often only half the measured."}, "notes": ["If p, d or f levels of Te form a band edge, spin–orbit coupling mixes them, which can brighten a weak or forbidden transition, though not one that parity forbids, and can shrink the spread between polarisations.", "The onsets share the error of HSE06's gap. In our tests on 150 semiconductors to which it gave 1 to 4 eV, HSE06 missed the measured gap by 0.3 eV on average, and was up to about 1 eV too narrow in ionic ones.", "Coordinates of k are in the reciprocal axes of the conventional cell.", "The remaining notes are on the crystal's structure and ground state.", "The gap in r²SCAN+rVV10 is typically 20 to 30% too narrow, by our tests.", "With spin–orbit coupling a gap in r²SCAN+rVV10 is usually too narrow, so it needn't be nearer the real one than the gap without."], "caution": "Some of these results are doubtful; see the notes after them.", "values": {"refractive_index_at_long_wavelengths": 2.13, "electronic_permittivity": 4.53, "refractive_index_at_589_nm": 2.26, "refractive_index_at_589_nm_by_polarisation": {"along b": 2.09, "at 62° from c": 2.3, "at 24° from a": 2.38}, "birefringence_at_long_wavelengths": 0.209, "birefringence_at_589_nm": 0.293, "abbe_number": null, "onset_of_direct_absorption_at_1_per_μm_eV": 2.77, "onset_above_band_gap_eV": 0.4, "onset_of_direct_absorption_at_10_per_μm_eV": 3.37, "direct_absorption_at_589_nm_per_μm": 0, "efficiency_of_an_ideal_solar_cell_0.5_μm_thick_by_direct_absorption_percent": 6.5}, "structure": {"cell": {"a": 14.85, "b": 7.48, "c": 10.822, "beta": 127.56}, "sites": [["Cs", "4i", 0.2175, 0, 0.8313], ["Rb", "4i", 0.4167, 0, 0.6499], ["Si", "4i", 0.1117, 0, 0.1768], ["Te", "4i", 0.1045, 0, 0.3971], ["Te", "4i", 0.303, 0, 0.246], ["Se", "4g", 0, 0.2326, 0]], "relaxed_in": "r²SCAN+rVV10", "starting_structure": "a calculated one from the Open Quantum Materials Database"}, "ground_state": {"method": "r²SCAN+rVV10", "program": "dft", "energy_above_hull_meV_per_atom": 6, "magnetic_order": "none"}, "notes_on_the_results": {"notes": ["Every transition is moved up by 0.50 eV, which makes the least direct gap 2.37 eV, as in HSE06. That is also its band gap.", "The transition across r²SCAN+rVV10's least direct gap, at the zone-boundary point k = (1, 0, −0.5), is forbidden or nearly so: its Kane energy 2|p|²/m is under 0.01 eV. The first transition at that point whose mean Kane energy is 1 eV or more lies 1.01 eV higher.", "Direct absorption that is under 1 per μm, but can still matter in a thick piece, begins at the least direct gap of 2.37 eV.", "Some polarisation reaches 1 per μm at 2.74 eV, and at 2.98 eV all of them do, a spread of 0.25 eV. The first polarisation lies nearly perpendicular to the ab plane and the last nearly perpendicular to the bc plane, 49° apart. In between, the strongest absorption falls back to 1.8 per μm, at 2.86 eV.", "Up to 9 eV, the mean ε₂, smoothed by 0.1 eV, has peaks of 3.4 at 3.8 eV, 5.6 at 5.3 eV and 8.1 at 6.9 eV.", "The mean index rises by 0.1300 from 656 to 486 nm, for an Abbe number of 9.7, which doesn't count, since the crystal absorbs at or near those wavelengths.", "Sunlight (AM1.5G) offers 7.9 mA/cm² above the band gap of 2.37 eV, of which a film 500 nm thick on a mirror, with no reflection at its front, absorbs 3.4. With only the radiative loss of a perfect absorber with that gap, a film's efficiency would be 6.5%.", "Spin–orbit coupling, which is left out, narrows the least direct gap by 0.10 eV, and may move the onsets by as much."]}, "run_times": {"this_property": ["HSE06 single point with band energies (12 atoms, 3×3×3 k-mesh, bands at 6 k-points): 31 s on 16 vCPUs (Intel Xeon).", "r²SCAN+rVV10 single point with independent-particle optics (12 atoms, 45 k-points, 150 bands, k·p interpolation between the k-points): 2.6 min on 4 vCPUs (Intel Xeon).", "r²SCAN+rVV10 single point with independent-particle optics (12 atoms, 45 k-points, 1 k-point for the optics, 27 empty bands): 67 s on 4 vCPUs (Intel Xeon).", "Together these used 23 vCPU-minutes."]}}